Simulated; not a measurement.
{"what": "Modifying a surface, as before an etch: added F, on bare Pd(111)", "coverage": "3 F atoms in the cell, which is 3.8 per nm², or 1/4 for each (1×1) cell of the unreconstructed face", "series": "The coverage changes, through 1, 3, 4, 6, 9, 12, 18 and 24 in the cell.", "method": "Plane-wave PAW DFT in our DFT code, with a smooth cutoff centred on 570 eV, a shifted 4×4 mesh, a dipole correction, and Gaussian smearing of 0.2 eV, extrapolated to zero. Slabs and gases were relaxed in r²SCAN+rVV10. RPBE and rev-vdW-DF2 are single points on the r²SCAN+rVV10 structures and lattice, and of those only rev-vdW-DF2 has dispersion. The cell keeps the untreated lattice, so a modified layer can be strained. Energies have no zero-point, thermal or spin–orbit terms, and none is a barrier. Each slab's energy had a search for lower electronic states, spin-polarised ones included. Each gas is the lowest of a few shapes, in each functional's own lowest spin, which needn't be the measured ground state.", "starting_surface": "Pd₆₀, over 78.6 Å². The slab was cut from the bulk crystal, with 5 atomic layers. The lowest 2 are held at the bulk's places.", "search": "Basin hopping with short anneals, on the learned potentials PET-MAD-XS and PET-MAD-S (1.6), which have no spin, tried 8,593 structures, with the added atoms on the surface, in its bonds and beneath it. The lowest structures with other added elements were also tried here, first on a learned potential. The surface's own atoms could move, but none was added or lost. A structure didn't count if a molecule had come off, if two like added atoms had bonded, if one lay among the held atoms, or if it stood over 6 Å above the starting top. DFT calculated 16 of them and relaxed 3, with PET-MAD-S choosing the optimiser's steps. The lowest in this cell needn't be the real surface's form, nor one that it can reach.", "known_errors": "This kind's check against measurements passed for structures, and missed for energies and levels. In r²SCAN+rVV10, 25 bond lengths of adatoms on metals, Si and Ge were off by a mean 1.3% (0.03 Å), and the commonest site was right in all 30 layers, though for I on Ni(100) the lowest structure was a rebuilt one, and not the measured overlayer. It overbound H, O, Cl and I on metals by a mean 12% of the bond to the free atom (0.41 eV in 14 cases, against a mark of 8%), and by 28% in the four with a halogen. On those 14, rev-vdW-DF2 erred by 12% and RPBE by 5%. They take the lowest calculated coverage, which can be below the measured one. In r²SCAN+rVV10, eight changes of a work function, ionisation energy or electron affinity were off by a mean 38% (0.51 eV, against a mark of 25%), and 11 of 12 measured signs were right. The largest error was 87% (2.6 eV), for O on diamond, where the search found a rebuilt layer that the real surface needn't have. Against nine measured enthalpies of reactions among main-group gases, the bare electronic energies were off by a mean 2% (0.16 eV) in r²SCAN+rVV10, 8% in RPBE, 5% in rev-vdW-DF2 and 2% in HSE06. Against four of tungsten's fluorides, which also lack spin–orbit coupling, r²SCAN+rVV10 overbound by a mean 7% (0.9 eV). Removal energies haven't been checked against measurements, and aren't etch rates. They can jump by several eV between coverages, with how well the hole heals. Of about 1,600 whose remaining atoms another calculation also reached, a fifth were over 10% lower with the rest in its lowest known form. RPBE's removal energies can be far below the others'. In one test each on Si, TiN and HfO₂, relaxing the slabs in RPBE at its own volume raised them by 1, 5 and 19% (up to 0.65 eV), which closed under a fifth of that difference. A second search, twice as hard and from another seed, ended over 0.05 eV a cell above or below the first in 3 of 78 plain overlayers, and in 33 of 76 rebuilt layers. Those 33 differed by a median 3% of the mean reaction energy (0.04 eV), and four by over 10%. On the same structures and one k-point, VASP differed from our DFT code by a mean 0.7% in both 173 reaction energies (0.01 eV) and 100 removal energies (0.03 eV).", "doubts": ["Some of these results are doubtful; see the notes after them."], "lowest_structure_in_r²SCAN+rVV10": "The added atoms lie on the surface, and break none of its back bonds.", "reaction_energies_eV (negative is downhill)": [{"reaction": "1/2 F₂(g) → F(surface)", "mean_from_the_starting_surface": {"r²SCAN+rVV10": -2.52, "RPBE": -1.78, "rev-vdW-DF2": -2.14}, "methods_on_its_sign": "they agree", "mean_from_1_to_3_in_the_cell": {"r²SCAN+rVV10": -2.53, "RPBE": -1.79, "rev-vdW-DF2": -2.14}}, {"reaction": "F(g) → F(surface)", "mean_from_the_starting_surface": {"r²SCAN+rVV10": -3.39, "RPBE": -2.76, "rev-vdW-DF2": -3.32}, "methods_on_its_sign": "they agree"}, {"reaction": "HF(g) → F(surface) + 1/2 H₂(g)", "mean_from_the_starting_surface": {"r²SCAN+rVV10": 0.29, "RPBE": 0.92, "rev-vdW-DF2": 0.57}, "methods_on_its_sign": "they agree"}], "taking_off_an_atom": {"about": "The energy to take one atom of the surface into the gas, alone or with ligands from within 5 Å. PET-MAD-S ranked up to 12 unlike atoms that have enough within that reach, mostly with only their own and the nearest others, and DFT relaxed what the easiest of those left behind. That had no further search, so each value is an upper bound on its reaction's energy in this cell. A lone atom was taken from a modified site. Bonds and moves are net changes, since a like atom can drop into the hole. Only these products were tried.", "from_this_surface": [{"leaves_as": "Pd(g)", "its_unpaired_electrons_in_r²SCAN+rVV10": 0, "energy_eV": {"r²SCAN+rVV10": 5.17, "RPBE": 3.33, "rev-vdW-DF2": 4.52}, "methods_on_the_sign": "they agree", "bonds_cut": {"Pd–Pd": 9, "Pd–F": 1}, "atoms_tried": 1, "largest_move_of_the_rest_Å": 0.16, "doubts": ["Some of these results are doubtful; see the notes after them."], "notes_on_the_results": {"doubts": ["It's magnetic in r²SCAN+rVV10 (25.1 μB over all atoms) but hardly or not at all in RPBE, so that may be r²SCAN's known excess of magnetism.", "In r²SCAN+rVV10 the program warned of: unconfirmed state.", "In RPBE the program warned of: unconfirmed state.", "In rev-vdW-DF2 the program warned of: unconfirmed state."]}}, {"leaves_as": "PdF₂(g)", "its_unpaired_electrons_in_r²SCAN+rVV10": 2, "energy_eV": {"r²SCAN+rVV10": 4.86, "RPBE": 2.51, "rev-vdW-DF2": 4.05}, "methods_on_the_sign": "they agree", "bonds_cut": {"Pd–F": 6, "Pd–Pd": 9}, "its_ligands": "It had none of its 2 ligands, and took 2 from other atoms.", "atoms_tried": 2, "largest_move_of_the_rest_Å": 0.16, "doubts": ["Some of these results are doubtful; see the notes after them."], "notes_on_the_results": {"doubts": ["It's magnetic in r²SCAN+rVV10 (24.4 μB over all atoms) but hardly or not at all in RPBE, so that may be r²SCAN's known excess of magnetism.", "In r²SCAN+rVV10 the program warned of: unconfirmed state.", "In RPBE the program warned of: unconfirmed state.", "In rev-vdW-DF2 the program warned of: unconfirmed state."]}}], "from_the_starting_surface": [{"leaves_as": "Pd(g)", "its_unpaired_electrons_in_r²SCAN+rVV10": 0, "energy_eV": {"r²SCAN+rVV10": 5.48, "RPBE": 3.9, "rev-vdW-DF2": 4.99}, "methods_on_the_sign": "they agree", "bonds_cut": {"Pd–Pd": 9}, "atoms_tried": 1, "largest_move_of_the_rest_Å": 0.06, "doubts": ["Some of these results are doubtful; see the notes after them."], "notes_on_the_results": {"doubts": ["It's magnetic in r²SCAN+rVV10 (23.8 μB over all atoms) but hardly or not at all in RPBE, so that may be r²SCAN's known excess of magnetism.", "In r²SCAN+rVV10 the program warned of: unconfirmed state.", "In RPBE the program warned of: unconfirmed state.", "In rev-vdW-DF2 the program warned of: unconfirmed state."]}}]}, "the_modified_layer": {"about": "All in r²SCAN+rVV10, as means over each group. For the surface's own atoms, two numbers are the values before and after the modification. Bonds are judged by distance. A back bond joins two of the starting surface's atoms, other than H and terminal groups, and counts as broken once it's 25% longer or another atom has gone into it. ICOHP (more negative for a stronger covalent bond, and not a bond energy) and the bond order ICOBI come from our DFT code's own, still provisional projection, and compare only between bonds of the same elements. Bader's charges are left out where their basins are in doubt. Löwdin's depend on the projection, and show only trends.", "added_atoms": [{"atoms": "3 F, bonded to 3 Pd, in an fcc hollow", "height_over_those_Å": 1.53, "Bader_charge_e": -0.63, "Löwdin_charge_e": -0.56, "F–Pd": {"length_Å": 2.221, "ICOHP_eV": -1.18, "ICOBI": 0.15}}], "lowest_and_highest_added_atom_over_the_starting_top_Å": [1.53, 1.53], "mean_distance_to_the_nearest_like_added_atom_Å": {"F": 5.5}, "the_surface's_atoms": [{"atoms": "9 Pd, bonded to 1 F of the added atoms", "rise_Å": 0.01, "Bader_charge_e": [-0.04, 0.18], "change_of_Löwdin_charge_e": 0.2, "size_of_the_Hirshfeld_moment_μB": [0.35, 0.51], "back_bonds_an_atom": {"before": 9.0, "kept": 9.0}, "kept_back_bonds": {"to": "Pd", "length_Å": [2.754, 2.75], "ICOHP_eV": [-0.91, -0.85], "ICOBI": [0.171, 0.159]}}], "broken_back_bonds_in_the_cell": 0, "the_cell's_net_and_summed_absolute_moments_μB": {"before": [24.22, 24.2], "after": [26.14, 26.2]}}, "levels_eV": {"work_function_before_and_after": {"r²SCAN+rVV10": [5.26, 6.19], "RPBE": [5.03, 5.9], "rev-vdW-DF2": [5.5, 6.34]}, "its_change": {"r²SCAN+rVV10": 0.93, "RPBE": 0.88, "rev-vdW-DF2": 0.84}}, "other_structures": {"others_that_r²SCAN+rVV10_relaxed_to_within_0.01_to_0.2_eV_a_cell": 1, "some_with_other_sites_or_bonds (which needn't be the next lowest)": [{"r²SCAN+rVV10_energy_above_this_one_eV_a_cell": 0.45, "added_atoms": "3 F bonded to 3 Pd. Broken bonds of the surface's own: 24. New ones: 24."}]}, "structure": {"about": "Relaxed in r²SCAN+rVV10, in Cartesian Å, and without its 36 deepest atoms.", "cell": [[9.529, 0.0, 0.0], [-4.765, 8.253, 0.0], [0.0, 0.0, 28.0]], "added": ["F -2.38 6.88 12.51", "F 7.15 1.38 12.51", "F 2.38 4.13 12.51"], "others": ["Pd 4.00 4.13 10.99", "Pd -0.77 1.38 10.99", "Pd -0.77 6.88 10.99", "Pd 6.34 5.48 10.99", "Pd 1.58 2.73 10.99", "Pd 1.58 8.23 10.99", "Pd 6.34 2.77 10.98", "Pd 1.58 0.02 10.98", "Pd 1.58 5.52 10.98", "Pd 3.97 6.88 10.92", "Pd -0.79 4.13 10.92", "Pd 3.97 1.38 10.92", "Pd 5.56 4.13 8.82", "Pd 0.79 1.38 8.82", "Pd 0.79 6.88 8.82", "Pd 7.94 2.75 8.70", "Pd 3.18 5.50 8.70", "Pd 7.94 0.00 8.70", "Pd -1.59 8.25 8.70", "Pd -1.59 5.50 8.70", "Pd 3.18 2.75 8.70", "Pd -3.97 6.88 8.70", "Pd 0.80 4.13 8.70", "Pd 5.56 1.38 8.70"]}, "notes_on_the_results": {"doubts": ["It's magnetic in r²SCAN+rVV10 (26.2 μB over all atoms) but hardly or not at all in RPBE, so that may be r²SCAN's known excess of magnetism.", "In r²SCAN+rVV10 the program warned of: unconfirmed state.", "In RPBE the program warned of: unconfirmed state.", "In rev-vdW-DF2 the program warned of: unconfirmed state.", "Of the starting surface: It's magnetic in r²SCAN+rVV10 (24.2 μB over all atoms) but hardly or not at all in RPBE, so that may be r²SCAN's known excess of magnetism."]}, "run_times": ["r²SCAN+rVV10 relaxation of the starting surface in our DFT code, with other functionals' single points (60 atoms): 1,795 s on 16 vCPUs (AMD EPYC).", "r²SCAN+rVV10 relaxations of a gas in our DFT code, with other functionals' single points, 6 runs (1 to 3 atoms): 29 to 1,939 s each on 8 vCPUs (AMD EPYC, Intel Xeon).", "relaxations with the treatment undone, on the learned potential PET-MAD-S (1.6): 23 s on 32 vCPUs (AMD EPYC 9755).", "r²SCAN+rVV10 relaxations of the surfaces that products leave behind, in our DFT code, with other functionals' single points, 2 runs (59 to 62 atoms): 1,076 to 3,795 s each on 32 vCPUs (AMD EPYC, Intel Xeon 6975P-C).", "basin hopping on the learned potentials PET-MAD-XS and PET-MAD-S (1.6), 2 runs (63 atoms): 650 to 710 s each on 16 vCPUs (AMD EPYC, Intel Xeon).", "r²SCAN+rVV10 relaxations of a coverage's candidates in our DFT code, with other functionals' single points (63 atoms): 5,830 s on 32 vCPUs (Intel Xeon 6975P-C).", "relaxations with a learned potential, and not DFT, 3 runs (63 atoms): 1 s each on one shared H100."]}